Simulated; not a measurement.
{"formula": "Fe2SnSb2", "space_group": "C2/c", "property": "altermagnetism and spin splitting", "method": {"name": "r²SCAN", "program": "dft", "known_error": "Its classing of a given order agreed with a second analysis for all 137 antiferromagnets in our tests, so it is as sure as the calculated order and structure."}, "notes": ["These values belong to the calculated collinear order, which may well not be the real one, and another order would have others.", "The values leave out spin–orbit coupling.", "The remaining notes are on the crystal's structure and ground state.", "r²SCAN puts the magnetic metals Cr, Fe and Co too low in energy beside many of their compounds, so one that has been made can seem unstable, most of all where that element is among its competing phases.", "r²SCAN can give a metal moments that are too large, or that the real one lacks, and can choose the wrong order."], "structure": {"cell": {"a": 11.45, "b": 6.902, "c": 6.56, "beta": 125.78}, "sites": [["Fe", "8f", 0.0794, 0.2431, 0.4798], ["Sn", "4e", 0, 0.5947, 0.25], ["Sb", "8f", 0.1742, 0.0828, 0.236]], "relaxed_in": "r²SCAN", "starting_structure": "a calculated one from the Alexandria database"}, "values": {"is_altermagnet": false, "largest_spin_moment_within_a_sphere_μB": 2.5, "best_other_order_less_best_altermagnet_meV_per_magnetic_atom": -122}, "ground_state": {"method": "r²SCAN", "program": "dft", "energy_above_hull_meV_per_atom": 175, "magnetic_order": "antiferromagnetic"}, "notes_on_the_results": {"notes": ["In the calculated order, spins are parallel out to 2.45 Å, and opposed in all of the Fe–Fe pairs at 3.76 Å and in all at 3.90 Å. The real crystal's pattern can be another.", "It isn't an altermagnet, since an inversion takes one spin's atoms to the other's, which makes the two spins' bands the same at every k-point. Of the orders that were searched, the best altermagnet lies 122 meV per Fe higher. That compares the best order of each sort on the structure and k-points of the search's rougher runs, and so leaves out what each gains by relaxing."]}}